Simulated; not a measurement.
{"formula": "Mg2Au4Ga", "space_group": "C2/m", "property": "optical response and colour of a metal", "method": {"name": "r²SCAN", "program": "dft", "known_error": "In our tests on 21 metals, its reflectance near 633 nm missed the measured one by 4 percentage points in the median, but by 19 to 28 in copper, TiN and AuAl₂, and in an earlier test by 38 in VN."}, "notes": ["The spectrum is that of independent particles, without local fields or spin–orbit coupling. The free electrons' damping isn't calculated, but taken as 0.1 eV. The transitions between bands are smeared by 0.1 eV, and their lifetimes, which would smooth peaks and dips, are left out.", "A reflectance is a flat surface's at normal incidence, and the colour is that of its mirror reflection in daylight. They and ε are means over polarisations. The film is free-standing and has that mean ε, and the sunlight is AM1.5G. The sphere is far smaller than the wavelength, and a value for a range is a mean over photon energy.", "r²SCAN puts the filled d bands of Au too high, so any transitions from them begin too low, in a true metal by some tenths of an eV.", "The lowest plasmon is taken as the first energy at which ε₁ rises through zero with an ε₂ under 2, or under 5 if that zero is sharp. The strongest peak of energy loss can lie far higher. Over 8 eV ε₁ often grazes zero, so the plasmon can be many eV wide, and another zero could have counted. Its energy hasn't been tested against measurement."], "values": {"unscreened_plasma_energy_of_free_electrons_eV": 6.63, "least_unscreened_plasma_energy_over_polarisations_eV": 5.75, "polarisation_of_plasmon_and_onset": "in the direction in which the crystal conducts best", "lowest_plasmon_eV": 9.96, "interband_onset_eV": null, "reflectance_percent": {"450 nm": 72, "550 nm": 73, "633 nm": 70, "650 nm": 70}, "permittivity_at_633_nm": {"ε1": -14, "ε2": 21}, "interband_ε2": {"0.5 eV": 69, "0.75 eV": 53, "1 eV": 36, "1.25 eV": 29, "1.5 eV": 29, "2 eV": 21, "3 eV": 7.5, "5 eV": 3.2}, "plasmonic_quality_−ε1/ε2_at_633_nm": 0.66, "colour_CIELAB": {"L*": 88, "a*": -1, "b*": 0, "C*": 1}, "sunlight_absorbed_by_an_opaque_piece_percent": 25, "daylight_through_a_10_nm_film_percent": 20, "width_of_hyperbolic_range_eV": 0.0, "absorption_of_a_small_sphere_in_water_um2_per_um3": {"400 to 700 nm": 13, "700 to 1350 nm": 3.3}, "mean_interband_ε2_from_800_to_2500_nm": 40}, "structure": {"cell": {"a": 7.719, "b": 4.659, "c": 7.389, "beta": 100}, "sites": [["Mg", "4i", 0.2709, 0, 0.7164], ["Au", "4i", 0.0854, 0, 0.3547], ["Au", "4i", 0.3616, 0, 0.1222], ["Ga", "2a", 0, 0, 0]], "relaxed_in": "r²SCAN", "starting_structure": "a calculated one from the Alexandria database"}, "ground_state": {"method": "r²SCAN", "program": "dft", "energy_above_hull_meV_per_atom": 111, "magnetic_order": "none"}, "notes_on_the_results": {"notes": ["The free electrons' plasma energy is 6.63 eV (7.6 at 29° from a, 6.4 along b and 5.8 at 39° from c). The plasmon is given for light polarised in the direction in which the crystal conducts best. That polarisation's ε₁ first rises through zero at 8.05 eV, but with an ε₂ of 2.2 that is too damped to count as a plasmon. With such a loss a zero counts only if its width is under a fifth of its energy, and this one's width is 5.37 eV. The lowest zero that is sharp, or has little loss, is the plasmon at 9.96 eV.", "For light polarised in the direction in which the crystal conducts best, the ε₂ of the transitions between bands is already over 1 at 0.3 eV, the lowest energy that is looked at, so no onset is given. A clear window, in which it stays under 1 just above the plasmon, is looked for only where the plasmon lies under 5 eV.", "At 633 nm, by axis, ε is −19 + 19i at 5° from c, −16 + 19i along b and −7.0 + 26i nearly perpendicular to the bc plane. Depending on the polarisation, the reflectance runs from 64 to 74%, a contrast of 10 points.", "Between 0.5 and 5 eV, a small sphere of it in water absorbs with its most prominent peak at 4.76 eV, where its cross-section for each volume is 131 μm² per μm³ and ε is −2.8 + 3.4i for the polarisation that absorbs most. The sphere's plasmon needs ε₁ near −3.5 and a small ε₂."]}, "run_times": {"this_property": ["r²SCAN single point with independent-particle optics (7 atoms, 500 k-points, 95 bands, k·p interpolation between the k-points): 3.6 min on 4 vCPUs (Intel Xeon)."]}}